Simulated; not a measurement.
{"material": "amorphous Ni₆₄Al₂₀P₁₆", "nominal_atomic_percent": {"Al": 20.0, "Ni": 64.0, "P": 16.0}, "how_its_cells_were_made": "The learned potential PET-MAD-S 1.6 cooled 6 melts of about 100 atoms (starting temperature 1600 to 1900 K) at 18 to 21 K/ps, with its pressure corrected to DFT's, to 45% of their starting temperature, and then to 300 K in a few ps. VASP, in r²SCAN at one k-point, without spin, then relaxed each glass's atoms and volume at 0 K. So fast a quench leaves more disorder than a real glass has, and the composition may really crystallise or unmix.", "cell": "Number 1 of 6. One cell's values scatter about the glass's.", "atoms_in_the_cell": {"Al": 20, "Ni": 64, "P": 16}, "structure": {"method": "A learned potential's quench, relaxed in r²SCAN by VASP.", "cubic_cell_side_angstrom": 10.483, "positions_angstrom": {"Al": [[4.28, 8.03, 1.6], [4.99, 2.97, 9.71], [1.97, 5.71, 8.14], [7.83, 2.23, 9.87], [10.25, 2.01, 2.37], [1.75, 5.42, 3.05], [2.01, 1.41, 0.72], [7.6, 4.82, 2.95], [5.53, 9.78, 5.86], [5.72, 1.93, 5.73], [9.16, 5.67, 8.86], [2.51, 9.31, 10.21], [5.52, 0.65, 8.3], [7.56, 10.07, 9.66], [9.21, 0.42, 5.33], [3.5, 3.06, 2.74], [6.63, 7.49, 10.03], [9.92, 6.1, 4.89], [2.88, 1.36, 7.45], [10.04, 10.32, 0.31]], "Ni": [[4.0, 5.72, 6.91], [8.13, 2.42, 3.42], [7.29, 6.73, 4.49], [4.27, 3.31, 7.39], [5.41, 8.45, 3.85], [3.67, 0.89, 9.65], [9.15, 8.47, 4.83], [4.94, 5.54, 9.22], [7.13, 0.11, 4.15], [9.03, 9.28, 7.21], [1.49, 3.55, 1.49], [0.36, 4.51, 6.86], [1.2, 0.5, 9.09], [0.18, 5.59, 1.18], [1.3, 3.46, 4.5], [2.96, 9.29, 3.28], [9.95, 4.34, 3.07], [7.14, 4.48, 9.53], [10.47, 2.14, 6.42], [3.94, 4.43, 0.82], [0.84, 7.64, 3.62], [0.52, 4.44, 9.57], [3.79, 9.58, 7.91], [5.86, 1.0, 0.24], [5.02, 9.27, 10.06], [9.41, 10.15, 2.93], [8.26, 6.1, 0.55], [3.46, 2.32, 5.14], [2.56, 3.11, 9.52], [5.22, 5.27, 2.82], [3.63, 4.7, 4.52], [4.08, 7.96, 5.96], [2.04, 7.98, 7.47], [8.88, 3.82, 0.96], [5.63, 3.01, 3.64], [8.16, 1.02, 1.32], [8.99, 8.1, 9.38], [9.06, 6.91, 2.77], [6.44, 3.26, 1.27], [1.76, 6.19, 5.58], [0.8, 7.18, 9.62], [6.19, 6.68, 6.71], [6.54, 7.14, 1.98], [9.06, 3.37, 8.2], [8.32, 5.12, 6.54], [6.6, 8.75, 7.92], [8.05, 2.52, 5.91], [1.8, 7.63, 1.39], [0.89, 10.24, 6.74], [6.17, 9.69, 1.84], [3.33, 7.02, 3.66], [9.34, 0.88, 8.35], [10.26, 2.17, 10.4], [3.89, 0.09, 1.47], [2.09, 1.15, 3.06], [3.13, 10.28, 5.56], [7.34, 0.45, 6.9], [4.68, 0.59, 3.76], [8.3, 8.81, 1.15], [3.3, 7.14, 9.85], [0.76, 9.94, 4.38], [10.22, 6.99, 7.22], [6.73, 2.67, 7.82], [6.16, 4.52, 5.39]], "P": [[1.53, 1.32, 5.18], [0.35, 9.01, 8.45], [9.54, 3.64, 5.03], [2.56, 4.12, 6.3], [7.61, 8.62, 3.27], [2.15, 5.41, 0.2], [6.09, 4.67, 7.58], [9.96, 7.53, 0.86], [2.02, 8.37, 5.31], [0.63, 2.6, 8.45], [4.69, 7.6, 8.19], [5.08, 6.37, 4.76], [1.09, 9.68, 2.22], [6.27, 1.34, 2.45], [5.98, 5.37, 0.73], [8.17, 7.44, 6.56]]}}, "density": {"method": "The volume that VASP's r²SCAN gave after the learned potential's quench.", "known_error": "Against 31 measured amorphous metals it was 3% high on average, and its root-mean-square error in a change was 9%.", "g_per_cm3": 6.91}, "resistivity": {"method": "Calculated by the Kubo–Greenwood formula, in r²SCAN without spin, by our plane-wave PAW DFT code, at 500 eV on a shifted 3×3×3 mesh. The formula's delta function is broadened to a half-width of 0.1 eV at 1/e of its height. The conductivity is averaged over the axes. The structure is VASP's relaxed one, with no thermal motion, so the temperature enters only by the Fermi function. Spin–orbit coupling, localisation beyond the cell, and a real sample's impurities, voids and surfaces are left out.", "known_error": "It narrowly missed our bar on 93 measured amorphous metals with under 40% of Mn, Fe and Co. It was about 10% low on average, and the root-mean-square error of the logarithm was 26% (32% among films), against 53% for one constant. By a split made afterwards, the 71 that are based on transition metals give 21% against 28%, with 83% of clearly different pairs in the right order, where our bar is 85%. All ten that measure over 300 µΩ cm came out at 0.4 to 0.7 of that. Only one of the 93 held nitrogen, and none was a boride or phosphide of an early transition metal.", "cautions": ["Some of these results are doubtful; see the notes after them."], "at_300_k_microohm_cm": 150.0, "at_other_broadenings_microohm_cm": {"0.05 eV": 182.0, "0.2 eV": 147.0, "0.4 eV": 155.0}, "notes_on_the_results": {"cautions": ["Halving or doubling the broadening changes it by over a fifth, so it isn't converged.", "Among the checked alloys that were calculated at 100 to 200 µΩ cm, one constant did as well as this method (22%), so a small difference from another such alloy may not be real."]}}, "density_of_states": {"method": "Our sums over the same levels, in r²SCAN without spin, by our plane-wave PAW DFT code, each broadened by exp(−x²/s²) with s = 0.15 eV, and counting both spins.", "known_error": "It wasn't checked against measurements. A measured Sommerfeld coefficient is larger than the bare one, by the electrons' coupling to vibrations and spins.", "at_the_fermi_level_per_ev_and_atom": 0.48}, "run_times": ["r²SCAN ground state and Kubo–Greenwood sums in our DFT code (100 atoms): 181 s on 16 vCPUs (AMD EPYC)."]}